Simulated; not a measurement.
{"formula": "Cs6GaSb3", "space_group": "P2_1/m", "property": "vacancy", "of": {"defect": "Ga vacancy", "ends_as": "Sb on Ga's site beside a vacancy of Sb", "charge": 0}, "method": {"name": "r²SCAN+rVV10 supercell, relaxed in a fixed cell", "program": "dft", "known_error": "In 25 pure metals the vacancy's energy was 0.3 eV from the measured one on average and up to 1.1 eV off, and five vacancies other than O's in compounds with a gap were 0.2 to 1.1 eV too low; no alloy or metallic compound was checked, and of magnetic compounds only two oxides, whose O vacancies were 0.3 and 0.9 eV too high."}, "notes": ["It is in a supercell of 60 atoms that repeats every 10.8 Å.", "In the compound the chemical potential of Ga is at most its element's, and wherever it is lower, the vacancy costs less by as much.", "Only the neutral defect was calculated, though in a crystal with a gap a charged one may cost less.", "The values leave out spin–orbit coupling.", "The remaining notes are on the crystal's structure and ground state.", "Without spin–orbit coupling, a narrow gap in r²SCAN+rVV10 of a compound of Sb, Te, Hg or Tl can be too wide as well as too narrow."], "values": {"formation_energy_with_its_atom_put_in_its_element_eV": 1.89, "the_same_with_no_atom_moved_eV": 2.87, "element_as": "α-Ga (space group Cmce)", "change_of_net_moment_muB": 1.0}, "structure": {"cell": {"a": 10.785, "b": 6.456, "c": 12.675, "beta": 101.21}, "sites": [["Cs", "2e", 0.0437, 0.25, 0.0789], ["Cs", "2e", 0.0522, 0.25, 0.4455], ["Cs", "2e", 0.3692, 0.25, 0.9811], ["Cs", "2e", 0.378, 0.25, 0.3253], ["Cs", "2e", 0.4018, 0.25, 0.6343], ["Cs", "2e", 0.7406, 0.25, 0.2162], ["Ga", "2e", 0.8249, 0.25, 0.7206], ["Sb", "2e", 0.0714, 0.25, 0.7675], ["Sb", "2e", 0.6901, 0.25, 0.876], ["Sb", "2e", 0.7127, 0.25, 0.5178]], "relaxed_in": "r²SCAN+rVV10", "starting_structure": "a measured one from the Crystallography Open Database"}, "ground_state": {"method": "r²SCAN+rVV10", "program": "dft", "energy_above_hull_meV_per_atom": 0, "magnetic_order": "none"}, "notes_on_the_results": {"notes": ["Relaxing moves the nearest atoms: 3 Sb by between 2.16 Å inwards and 0.11 Å outwards. One Sb atom moves into the empty site and leaves its own, so the defect is an antisite beside a vacancy of Sb. The distances that shorten by 0.4 Å or more, to under 3.6 Å, are 2 Sb–Sb from 4.54 to 2.95 Å.", "The crystal's gap in r²SCAN+rVV10 is 1.00 eV, and the vacancy leaves 1.0 electrons in levels about 0.2 eV under the conduction band. Further filled levels lie up to about 0.2 eV above the valence band. In so small a cell, the vacancy's energy can lie 0.5 eV from a lone one's.", "A learned potential (PET-OMat) gave DFT its first guess. It also pushed the atoms around this vacancy to look for other minima, and the lowest that it reached in that way led DFT to the form that counts. Such a search can miss a still lower one. Six further starting structures for DFT had a new bond between two of the vacancy's anions, or one anion moved into the empty site. Those gave no clearly lower form. Also relaxed: the same site from its first guess, 0.03 eV higher (its largest move is Sb's 1.63 Å, its shortest new contact is Sb–Sb at 2.90 Å and its highest filled level lies about 0.3 eV above the valence band); the same site from a starting structure with bonded anions, 0.06 eV higher (its largest move is Sb's 2.32 Å, its shortest new contact is Sb–Sb at 2.89 Å and its highest filled level lies about 0.8 eV above the valence band); the same site from a starting structure with an anion in the empty site, 0.24 eV higher (its largest move is Sb's 2.37 Å, its shortest new contact is Sb–Sb at 2.88 Å and its highest filled level lies about 0.5 eV above the valence band)."]}, "run_times": {"this_property": ["The learned potential PET-OMat, relaxations of a supercell with a vacancy (59 atoms, 1 defect position): 63 s on 16 vCPUs (AMD EPYC).", "r²SCAN+rVV10 relaxation in a fixed cell, 19 runs (3 k-points): from 33 s (59 atoms, 6 steps) to 85 s (59 atoms, 13 steps) on 16 vCPUs (AMD EPYC), summing to 18 min.", "r²SCAN+rVV10 single point, 23 runs: from 9 s (20 atoms, 24 k-points) to 92 s (59 atoms, 8 k-points, spin-polarised) on 16 vCPUs (AMD EPYC), summing to 18 min.", "r²SCAN+rVV10 single point (20 atoms, 9 k-points): 16 s on 4 vCPUs (AMD EPYC).", "Together these used 9.9 vCPU-hours.", "Its runs, timed or not, include those on the perfect crystal, but not any shared ones behind its element's energy."]}}